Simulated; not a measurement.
{"formula": "Cr2GeS4", "space_group": "Fd-3m", "property": "surface energy and work function", "of": {"face": "(1 0 0)", "terminations": ["half a plane of Ge, with 2 S at 1.14 Å beneath it as cut", "half a plane of Ge, with 2 S at 1.14 Å beneath it as cut"]}, "method": {"name": "r²SCAN on a slab", "program": "dft", "known_error": "In our r²SCAN tests on four faces of Fe and Ni, work functions were 0.25 to 1.0 eV too low, and Fe's mean surface energy matched measurement; other magnets' are untested."}, "notes": ["The slab was started in the crystal's magnetic order, and no other was tried at the face.", "The surface stress is rough: in our test on one face of a metal, it went from 0.8 to 1.9 N/m with the mesh and the thickness.", "The moments are sizes, for each element's outermost atoms, however deep those lie. Each is within a sphere whose radius is about 0.4 of its atom's shortest bond, so a change in that bond at the face changes the value by that alone.", "The cut leaves half of one plane on each side, and a face that ends in a whole plane can have very different values.", "The cut breaks 7.6 Cr–S (2.43 Å) and 3.8 Ge–S (2.48 Å) bonds per nm², for the two new faces together.", "The slab's two sides end in the same planes, but their atoms may lie differently, so its energy and stress are their means, and any pair of numbers has one for each.", "The slab is bare and stoichiometric. A learned potential (PET-OMat) chose its cut and starting positions, from which r²SCAN relaxed it, with its middle held. A reconstruction may have been missed, and no other thickness was tried.", "The remaining notes are on the crystal's structure and ground state.", "Without a U, r²SCAN can turn an insulating sulfide or selenide with moments into a metal, as r²SCAN did GaV₄S₈ in our tests, though most such metals had no gap in HSE06 either.", "r²SCAN can give a metal moments that are too large, or that the real one lacks, and can choose the wrong order."], "caution": "Some of these results are doubtful; see the notes after them.", "structure": {"origin_choice": 2, "cell": {"a": 10.28}, "sites": [["Cr", "16c", 0, 0, 0], ["Ge", "8b", 0.375, 0.375, 0.375], ["S", "32e", 0.2356, 0.2356, 0.2356]], "relaxed_in": "r²SCAN", "starting_structure": "a calculated one from the Open Quantum Materials Database", "slab": {"atoms": 56, "thickness_A": 10.3, "surface_cell": {"a": 7.27, "b": 14.54, "gamma": 90.0}}}, "values": {"mean_surface_energy_J_per_m2": 0.46, "work_function_eV": [4.75, 4.67], "mean_tensile_surface_stress_averaged_over_directions_N_per_m": 1.9, "outer_atoms_move_out_from_slab_middle_A": [{"Ge": -0.2}, {"Ge": -0.19}], "moment_within_spheres_of_topmost_atoms_μB": [{"Cr": {"least": 2.71, "greatest": 3.08}}, {"Cr": 2.84}], "their_moment_within_spheres_in_the_crystal_μB": [{"Cr": 2.9}, {"Cr": 2.9}]}, "ground_state": {"method": "r²SCAN", "program": "dft", "energy_above_hull_meV_per_atom": 86, "magnetic_order": "ferromagnetic"}, "notes_on_the_results": {"notes": ["Relaxing forms new Ge–Ge bonds of 2.53 Å.", "It moves Ge atoms by up to 1.3 Å, so the values are of a face that has rearranged, and may no longer end as it was cut."]}, "run_times": {"this_property": ["The learned potential PET-OMat, first guess at the structure, which DFT may not use (14 atoms): 15 s on 4 vCPUs (AMD EPYC).", "The learned potential PET-OMat, screening and relaxations of candidate slabs, 3 runs (at most 96 atoms): from 2.1 min (1 face) to 6.0 min (7 faces) on 16 vCPUs, summing to 11 min.", "r²SCAN relaxation in a fixed cell, 5 runs (spin-polarised, cell with vacuum): from 78 s to 4.7 min (both of those: 42 atoms, 20 k-points, 7 steps) on 16 vCPUs, summing to 13 min.", "r²SCAN single point, 8 runs (spin-polarised): from 69 s (42 atoms, 48 k-points, cell with vacuum) to 5.0 min (28 atoms, 416 k-points) on 16 vCPUs, summing to 19 min.", "Together these used 12 vCPU-hours.", "These runs were for 5 cuts of its faces together."]}}